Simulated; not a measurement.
{"film": "amorphous In–Ga oxide (In:Ga = 2:1)", "defect": "one added F", "series": "Added F atoms in amorphous In–Ga oxide (In:Ga = 2:1), from site to site", "method": "Plane-wave PAW DFT in our DFT code, at the one k-point (¼, ¼, ¼) and at the film's own fixed lattice. r²SCAN found the structures, with the middle of a smooth cutoff at 330 eV in the searches and then at 540 eV. HSE06, DD-PBE0 and HISS are single points at those structures, at 510 eV. DD-PBE0 has 1/ε∞ = 0.259 of exact exchange, by the film's calculated ε∞, and HISS is a double range-separated hybrid. An even number of electrons was relaxed without spin, and then tested for a lower magnetic state in r²SCAN, but not in the hybrids. \"HSE06, relaxed\" is no single point, but has each structure converged again in HSE06. At each charge DFT relaxed starting structures about the site. Where a first round of those gave a form of the wanted sort, with an even number of electrons, a learned potential proposed more. The lowest form of that sort was taken, which needn't be the lowest in the cell. Where hops were searched, it then settled, step by step, into any lower minimum that it reaches with its charge kept, either over less than 0.2 eV or, if that minimum is no hop away, by a way no higher than its lowest hop. The film wasn't annealed about it. Only the ion F⁻ was searched, between the film's atoms or in the place of an O that it pushes out. The first starts lay within about 3.5 Å of the chosen O, and were followed wherever they relaxed to. A formation energy has the Fermi level at the same method's conduction edge, counts F from ½F₂ at rest, and has Kumagai and Oba's correction for a charge's images. The edges are from a 2×2×2 mesh through Γ. Electrons that spread over more than a quarter of the atoms are the band's, and give no value. Atoms' charges and spins, lengths and harmonic wavenumbers are r²SCAN's, the last with all but the defect's own atoms held. A free energy adds the ideal gases, those atoms' modes and an O₂'s spin states, less the chosen O's three modes for each O of the film that those atoms include or replace, and no other change in the film's vibrations or edges. To see whether the glass itself had relaxed, each of r²SCAN's forms was undone and relaxed, which can miss a gain. A form one hop away wasn't, and may include one. It's the end of a hop that was recorded, and others may end lower. In, Ga and Zn count as bonded to O, F or N within 2.65, 2.35 and 2.5 Å, and to Cl within 0.35 more. Two anions are bonded within 2.1 Å, or 2.3 with Cl. A metal's count of O leaves out an added O₂. Its bond to O is broken or made if it passes that length by 0.15 Å on both sides. Coordinates are in Å from the middle of the defect's anions, or from the O that has most of a lone hole, as are a form's distances to the chosen site and to other forms. The film's change leaves out any atom that is added or taken out, with its bonds.", "film's_making": "The film is modelled by 8 cubic, periodic and stoichiometric cells of 180 atoms, with no surface and no hydrogen of their own. A learned potential cooled each from a melt, at 10 K/ps from 1,900 to 700 K, at no pressure. r²SCAN relaxed the cells to zero pressure, though a cube keeps a shear stress of about 1 GPa, and aged them: it put a vacancy (neutral, and +2) or a proton at each O, or a hydride beside each metal atom, relaxed, undid that and relaxed again, and kept any form that was over 0.04 eV lower with no O–O or metal–metal bond. A wider search can still find lower ones. A sputtered or ALD film isn't made so, and its structure may differ.", "known_errors": "At 30 sites of ten such defects in three compositions, r²SCAN's search was repeated with up to twice the starts and other random shakes. Of their 55 forms, 51 kept their energy within 0.05 eV. The other four differed by 0.3 to 0.5 eV (20 to 35% of r²SCAN's mean gap), two each way, so a search can miss a lower form. In cells four times as large, relaxed again in r²SCAN at the lower cutoff and with no new search, 55 formation energies moved by 0.13 eV, and 39 levels by 0.12 (root mean squares; both about 9% of that gap). Those of charged added O, of two holes and of two trapped electrons moved by up to 0.5. At the same structures, 16 r²SCAN levels differed in VASP by 0.04 eV, and 47 formation energies by 0.08 (root mean squares; 3 and 6% of that gap).", "lab_check": "No energy or level of this defect in an amorphous film was compared with a measurement, so those and their trends with composition are unchecked. In crystals, the enthalpies of making ZnF₂ and GaF₃ from their metals' oxides and F₂, with O₂ given off, were compared with measured ones, at 298 K and with r²SCAN's harmonic modes. HSE06's were 2.5% off (0.05 eV for each F; a root mean square), within our bar of 0.2 eV, r²SCAN's and DD-PBE0's 3%, and HISS's 6%. HSE06's gap of amorphous InGaZnO₄ is 21% under measured ones, and DD-PBE0's and HISS's are 8 to 9% over.", "cell": {"atoms": "In48 Ga24 O108", "side_Å": 13.19, "film's_density_g/cm³": 6.44}, "site": "cell 4, site 85, an O that was chosen at random, apart from its cell's others", "cell's_gap_eV": {"r²SCAN": 1.5, "HSE06": 2.51, "DD-PBE0": 3.29, "HISS": 3.47, "HSE06, relaxed": 2.59}, "calculated_static_permittivity_in_the_correction": 14.8, "charges": [{"charge": "−1", "starting_structures": "54", "it_is": "a fluoride ion", "its_anions": [{"atom": "F", "its_metals_(and_how_many_O_each_has)": "Ga at 1.98 Å (4 O), In at 2.21 Å (6 O), In at 2.35 Å (5 O)", "Bader_charge_e": -0.8}], "from_the_chosen_site_Å": 8.02, "film's_change": {"furthest_move": "O by 1.06 Å", "move_over_0.5_Å": "3 O", "bonds_broken": "3 In–O", "bonds_made": "1 In–O"}, "atoms_within_3.5_Å_xyz": "F 0.00 0.00 0.00; Ga -1.23 0.05 -1.55; In 1.60 0.54 1.42; In -1.01 -1.66 1.33; O -2.35 -0.80 -0.26; O -0.07 1.40 -2.27; O 0.26 -0.64 2.68; O 2.33 1.45 -0.52; O 0.28 -2.81 0.06; O 0.21 2.07 2.05; O -0.90 -1.46 -2.56; O 3.00 -0.91 0.89; Ga 1.90 1.44 -2.39", "its_own_atoms'_wavenumbers_cm⁻¹": [424, 291, 146], "formation_energy_eV": {"r²SCAN": -3.24, "HSE06": -3.31, "DD-PBE0": -3.68, "HISS": -4.16, "HSE06, relaxed": -3.38}, "of_which_the_images'_correction_in_r²SCAN_eV": 0.09, "to_add_for_a_free_energy_eV": {"against": "1 bar of F₂", "100 °C": 0.32}}], "note_on_the_runs": "A run of rough relaxations has up to four, with the time of all and the steps of the longest.", "run_times": ["rough r²SCAN relaxations of a search, in our DFT code, 16 runs (180 to 181 atoms): 191 to 1,233 s each on 4 vCPUs (AMD EPYC, Intel Xeon).", "relaxations with a learned potential, and not DFT (181 atoms): 8 s on one shared H100.", "r²SCAN relaxation and single point, in our DFT code (181 atoms): 368 s on 8 vCPUs (AMD EPYC).", "single points in HSE06, DD-PBE0, HISS, with the search for lower states, in our DFT code (181 atoms): 84 s on one H100.", "HSE06 relaxation and single point, in our DFT code (181 atoms): 25 s on one H100.", "r²SCAN force constants by finite differences, in our DFT code, 2 runs (180 to 181 atoms): 182 to 295 s each on 8 vCPUs (AMD EPYC).", "the molecule F₂ in each method, with its modes, in our DFT code (2 atoms): 170 s on 8 vCPUs (AMD EPYC).", "rough r²SCAN relaxations of a search, in our DFT code (180 atoms): 8 s on one H200.", "r²SCAN relaxation and single point, in our DFT code (180 atoms): 13 s on one H200.", "single points in HSE06, DD-PBE0, HISS, with the search for lower states, in our DFT code (180 atoms): 53 s on one H200.", "HSE06 relaxation and single point, in our DFT code (180 atoms): 27 s on one H200.", "single points in r²SCAN, HSE06, DD-PBE0, HISS, with the search for lower states, in our DFT code (180 atoms): 131 s on one H200.", "single points in HSE06, with the search for lower states, in our DFT code (180 atoms): 43 s on one H200."]}